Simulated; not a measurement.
{"series": "Mo(CH2CHCH2)(CO)* → Mo(CH2CHCH2)* + CO*, on the clean faces of conductors", "what_changes": "the face", "about": "These values are gathered from the members' own records, and the series may have further members that aren't given here. A pair of members is compared in the methods that have both. The methods disagree on it if two put it in opposite orders, each by more than any stated margin, and it's otherwise too close to tell if one is within that margin. Signs are counted likewise. A percentage is null where the mean size is within the margin. Agreement between methods doesn't show that they're right.", "quantities": [{"quantity": "the reaction's energy, in eV", "methods_and_checks": ["Plane-wave PAW DFT. rev-vdW-DF2 made the structures and vibrations, from starts that learned potentials proposed, and r²SCAN+rVV10, optB88-vdW and RPBE are single points on those structures. optB88-vdW is close kin to rev-vdW-DF2, so their agreement shows little, and RPBE has no dispersion, so it binds large fragments too weakly. A star marks what is adsorbed. Each fragment is alone in its cell on a clean face, where a film that grows is crowded and rough. Energies are electronic, with no zero-point energy unless they say so. Against 9 binding energies of H, O and small molecules on Ru, Rh and Ir, derived from measurements, the mean absolute error was 0.33 eV (29% of the mean size) in rev-vdW-DF2, 0.49 (43%) in r²SCAN+rVV10, 0.33 (29%) in optB88-vdW and 0.29 (25%) in RPBE. In rev-vdW-DF2, all of them were too strong. RPBE's error is mostly that of NH₃ and two alkanes, which it binds too weakly or not at all. In rev-vdW-DF2, 7 differences between them of over 0.2 eV (0.61 on average) were 25% off, and 100% had the right sign. So rev-vdW-DF2 missed our pass mark (0.2 eV and 25%, with differences under 50% off and 85% right in sign). Trends between faces are barely tested. No measured case had a halogen, a precursor or a large ligand, or was on Mo or a compound. In all 26 whole reactions that were checked against tabulated enthalpies (of metal halides, carbonyls and RuO₄), all four methods put the way from the gaseous precursor to the film too far uphill, by a mean 1.6 to 1.9 eV a molecule (47% to 57% of the mean size). Their spread doesn't show this error, and how it's shared among the steps is unknown."], "members": [{"member": "Mo(110)", "rev-vdW-DF2": 0.57, "r²SCAN+rVV10": 0.6, "optB88-vdW": 0.59, "RPBE": 0.66}, {"member": "Mo(111)", "rev-vdW-DF2": -0.13, "r²SCAN+rVV10": -0.11, "optB88-vdW": -0.11, "RPBE": -0.23}, {"member": "Mo(321)", "rev-vdW-DF2": 0.36, "r²SCAN+rVV10": 0.47, "optB88-vdW": 0.35, "RPBE": 0.31}], "agreement": {"margin": 0.05, "all methods but RPBE": {"on_each_member's_sign": {"agree": 3, "disagree": 0}, "on_each_pair's_order": {"agree": 3, "disagree": 0}}, "all methods": {"on_each_member's_sign": {"agree": 3, "disagree": 0}, "on_each_pair's_order": {"agree": 3, "disagree": 0}}, "r²SCAN+rVV10 against rev-vdW-DF2": {"on_each_member's_sign": {"agree": 3, "disagree": 0}, "on_each_pair's_order": {"agree": 3, "disagree": 0}, "mean_difference": 0.0533, "mean_absolute_difference_as_percent_of_the_mean_size": 15.1, "mean_absolute_difference_in_changes_between_members_as_percent_of_their_mean_size": 12.9}, "optB88-vdW against rev-vdW-DF2": {"on_each_member's_sign": {"agree": 3, "disagree": 0}, "on_each_pair's_order": {"agree": 3, "disagree": 0}, "mean_difference": 0.01, "mean_absolute_difference_as_percent_of_the_mean_size": 4.7, "mean_absolute_difference_in_changes_between_members_as_percent_of_their_mean_size": 4.3}, "RPBE against rev-vdW-DF2": {"on_each_member's_sign": {"agree": 3, "disagree": 0}, "on_each_pair's_order": {"agree": 3, "disagree": 0}, "mean_difference": -0.02, "mean_absolute_difference_as_percent_of_the_mean_size": 22.6, "mean_absolute_difference_in_changes_between_members_as_percent_of_their_mean_size": 27.1}}}, {"quantity": "the barrier, as the rise from the reactants to the highest of them, the top and the products, in eV", "methods_and_checks": ["Plane-wave PAW DFT. rev-vdW-DF2 made the structures and vibrations, from starts that learned potentials proposed, and r²SCAN+rVV10, optB88-vdW and RPBE are single points on those structures. optB88-vdW is close kin to rev-vdW-DF2, so their agreement shows little, and RPBE has no dispersion, so it binds large fragments too weakly. A star marks what is adsorbed. Each fragment is alone in its cell on a clean face, where a film that grows is crowded and rough. Energies are electronic, with no zero-point energy unless they say so. Against 15 barriers of small molecules on Ru, Rh, Ir and NiAl, derived from measurements (three are those of functionals that match molecular beams, one of them RPBE), the mean absolute error was 0.41 eV (46% of the mean size) in rev-vdW-DF2, 0.50 (55%) in r²SCAN+rVV10, 0.35 (39%) in optB88-vdW and 0.16 (18%) in RPBE. On average rev-vdW-DF2 put the 7 from the gas 0.56 eV (77%) too low, the 5 splittings on the surface 0.29 eV (31%) too low and the 3 recombinations 0.28 eV (22%) too high. In rev-vdW-DF2, 29 differences between them of over 0.2 eV (0.87 on average) were 58% off, and 86% had the right sign. So rev-vdW-DF2 missed our pass mark (0.2 eV and 25%, with differences under 50% off and 85% right in sign). RPBE met it. Trends between faces are barely tested. No measured case had a halogen, a precursor or a large ligand, or was on Mo or a silicide. In all 26 whole reactions that were checked against tabulated enthalpies (of metal halides, carbonyls and RuO₄), all four methods put the way from the gaseous precursor to the film too far uphill, by a mean 1.6 to 1.9 eV a molecule (47% to 57% of the mean size). Their spread doesn't show this error, and how it's shared among the steps is unknown."], "members": [{"member": "Mo(110)", "rev-vdW-DF2": 0.98, "r²SCAN+rVV10": 1.06, "optB88-vdW": 0.95, "RPBE": 0.95}, {"member": "Mo(111)", "note": "On a rigid slab the saddle has no imaginary mode, so its lowest one is left out of the rates.", "rev-vdW-DF2": 0.06, "r²SCAN+rVV10": 0.03, "optB88-vdW": 0.05, "RPBE": 0.03}, {"member": "Mo(321)", "note": "On a rigid slab the saddle has no imaginary mode, so its lowest one is left out of the rates.", "rev-vdW-DF2": 0.82, "r²SCAN+rVV10": 0.9, "optB88-vdW": 0.8, "RPBE": 0.73}], "agreement": {"margin": 0.05, "all methods but RPBE": {"on_each_member's_sign": {"agree": 2, "disagree": 0, "too_close_to_tell": 1}, "on_each_pair's_order": {"agree": 3, "disagree": 0}}, "all methods": {"on_each_member's_sign": {"agree": 2, "disagree": 0, "too_close_to_tell": 1}, "on_each_pair's_order": {"agree": 3, "disagree": 0}}, "r²SCAN+rVV10 against rev-vdW-DF2": {"on_each_member's_sign": {"agree": 2, "disagree": 0, "too_close_to_tell": 1}, "on_each_pair's_order": {"agree": 3, "disagree": 0}, "mean_difference": 0.0433, "mean_absolute_difference_as_percent_of_the_mean_size": 10.2, "mean_absolute_difference_in_changes_between_members_as_percent_of_their_mean_size": 12.0}, "optB88-vdW against rev-vdW-DF2": {"on_each_member's_sign": {"agree": 2, "disagree": 0, "too_close_to_tell": 1}, "on_each_pair's_order": {"agree": 3, "disagree": 0}, "mean_difference": -0.02, "mean_absolute_difference_as_percent_of_the_mean_size": 3.2, "mean_absolute_difference_in_changes_between_members_as_percent_of_their_mean_size": 2.2}, "RPBE against rev-vdW-DF2": {"on_each_member's_sign": {"agree": 2, "disagree": 0, "too_close_to_tell": 1}, "on_each_pair's_order": {"agree": 3, "disagree": 0}, "mean_difference": -0.05, "mean_absolute_difference_as_percent_of_the_mean_size": 8.1, "mean_absolute_difference_in_changes_between_members_as_percent_of_their_mean_size": 6.5}}}]}